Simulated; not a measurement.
{"subject": "A step of wet etching: the Si–C bond of SiF₃–CH₂OH, attacked in water by water, with 3 further water molecules", "context": "The cluster is a free molecule that stands for one site of a low-k film, as made or after a plasma, with no lattice to hold it. The etchant is met in rinses and every aqueous bath. Clusters and etchants are crossed systematically, so this needn't be a workable etch, and one step's rate isn't a film's etch rate.", "cluster_smiles": "O[CH2:2][Si:1](F)(F)F", "etchant_smiles": "[OH2:3]", "numbered_atoms": "1 is the centre, 2 leaves it, and 3 or an atom like it attacks. Protons on N, O, S and halogens are free to move, so the names are of the starting forms.", "total_charge": 0, "method": {"search": "A learned potential (OrbMol-v2), with a correction for the solvent that we fitted to DFT, searched at random for the complexes, intermediates and saddles, with protons passing directly or by way of the other molecules. It kept only paths on which the named etchant breaks the named bond, though a water may bind the centre too, and which leave the cluster's other bonds whole. So an attack by another of the molecules, on another bond or on a capping group may be faster. Most of that search ran on a quicker network that we taught to copy the potential, which then refined the lowest. All structures are closed shells, so no path by way of radicals, or of the solid's own electrons and holes, was searched.", "structures_and_vibrations": "B3LYP-D4 in PySCF, in a C-PCM continuum of water with SMD's radii (but at least 2 Å for metals), then converged the lowest candidates, followed each saddle downhill to both its ends by relaxations in short steps, and gave the vibrations, by differences of its forces. Its basis is def2-SVP on H to F, and def2-TZVP on heavier atoms without the main groups' f functions, with diffuse functions on N, chalcogens and halogens. Every structure, vibration and energy here is from DFT or beyond. ", "energies": "Final energies are single points by PySCF, in the def2-TZVPD basis with density fitting, in SMD's continuum of water at 25 °C, with SMD18's radii for Br and I and at least 2 Å for each metal. Elements past Kr have def2's scalar-relativistic core potentials, and there is no other relativity, no spin–orbit coupling and no counterpoise correction. The second continuum is C-PCM, with 1.2 times the van der Waals radii (1.32 Å for H, and at least 2.4 Å for metals) and no surface tensions. The values in a vacuum are on the same structures. There most ions with two or more negative charges don't bind their last electrons, which only the basis holds in. CCSD(T) is a composite estimate of its basis limit in a vacuum, with ωB97M-V's solvation energy added: Hartree–Fock in quadruple zeta, MP2's correlation extrapolated from triple and quadruple zeta (both by PySCF), and Psi4's DLPNO-CCSD(T) less its local MP2 in triple zeta, with its normal cut-offs, but for a tight one on pairs and looser ones on triples. The bases are jun-cc-pV(n+d)Z for H, B to F and Al to Cl, cc-pwCVnZ for the d block, and aug-cc-pwCVnZ less its highest diffuse shell for the heavier p block, with core potentials from Cu on. The d block's outer cores and the heavier p block's d shells are correlated, and other cores are frozen. On 14 small reactions of ours, the local approximation was 0.014 eV (0.6% of their mean size) from canonical CCSD(T) on average, and at most 0.04 eV (3%), and bound every complex a little too weakly.", "charges_and_bond_orders": "Charges, Wiberg's bond orders (both in intrinsic atomic orbitals) and frontier levels are ωB97M-V's in SMD. Atoms are numbered by their lines in that point's own structure, and angles are in degrees.", "free_energies": "A free energy adds to each method's energy the zero-point and thermal terms of a rigid rotor and harmonic oscillator, with Grimme's free-rotor entropy for soft modes, at 1 mol/L. Each state is the lowest arrangement that was found for it, with no symmetry number or entropy of conformers, so values are for one bond. Changes of conformer and of hydrogen bonds, the moves of protons away from an intermediate's centre or within the reactants' and products' complexes, and a metal's uptake of water are all taken to be fast.", "barriers_and_rates": "The barrier is the largest rise in free energy along the path, from the separate reactants, their complex, or any intermediate that is reached before that rise's top. B3LYP-D4, with estimated thermal terms, judges which minima off the path are so reached. But where such a minimum seemed deep enough to raise the barrier, and its way in lay within about 30 kJ/mol of that top, ωB97M-V at 25 °C settles it for all methods. Every method's barrier is along the path that is lowest by ωB97M-V, which needn't be its own lowest. Rates are Eyring's, with no tunnelling or recrossing. The continuum is that of pure water at 25 °C at every temperature, which is a rough stand-in for a hot or concentrated bath, and its own entropy is counted in the energy. Bringing molecules together costs a gas's entropy here, so a barrier from the separate reactants probably grows too fast with temperature, by roughly 15 kJ/mol in 100 K, and these rates give no reliable activation energy."}, "known_errors": "These calculations missed their check against measurements, in every method. On 31 measured rates of molecules in water, ωB97M-V's barriers are 13 kJ/mol (17%) off on average, which is over a hundredfold in rate. It orders 49 of 53 clearly different pairs of molecules' rates rightly, but its differences are about as far off as the measured ones are large. Against 19 etch rates of Si, Ge and their compounds, each taken as one site's barrier, it's 27 kJ/mol (30%) off, and orders only 16 of 21 clear pairs rightly, so it doesn't predict selectivities. Its 22 activation energies are 30 kJ/mol (51%) too low on average. No molecule tested an oxidation, fluoride's attack on Si, or any bond of Si or Ge but Si–O, and nothing tested HfO₂, ZrO₂, a low-k film or any III–V compound but AlN. In our own tests, three new searches in place of the one, with an earlier and less thorough way of following them up, moved 102 barriers by 4 kJ/mol (6%) on average, 13 of them by over 10, and by at most 26. Converging and vibrating the structures again in a triple-zeta basis on every atom moved 21 smaller cases' barriers by 1.2 kJ/mol (1.4%) on average, and by at most 4. The forces leave out the grid's response. Adding it, on a finer grid, moved 34 structures' free energies by 0.3 kJ/mol on average (0.4% of a typical barrier), and by at most 3.", "separate_reactants": {"about": "The zero of every level is the cluster alone at 1 mol/L, and the etchant together with its waters at 13.8 mol/L, which is pure water's 55.3 shared among such clusters, each in the continuum.", "cluster": {"centre": "Si3", "centre's_charge": 2.05, "centre's_neighbours": [{"atoms": "Si3–C2", "group": "CH₂(O), which leaves", "length_ang": 1.845, "bond_order": 0.8, "charge": -0.49}, {"atoms": "Si3–F4", "group": "F", "length_ang": 1.594, "bond_order": 0.66, "charge": -0.57, "hydrogen_bonds_accepted": 0, "angle_from_the_leaving_atom": 113}, {"atoms": "Si3–F5", "group": "F", "length_ang": 1.594, "bond_order": 0.66, "charge": -0.57, "hydrogen_bonds_accepted": 0, "angle_from_the_leaving_atom": 113}, {"atoms": "Si3–F6", "group": "F", "length_ang": 1.593, "bond_order": 0.66, "charge": -0.57, "hydrogen_bonds_accepted": 0, "angle_from_the_leaving_atom": 111}], "highest_filled_eV": -10.919, "lowest_empty_eV": 0.806}, "etchant_with_its_waters": {"molecules": "4 H₂O", "highest_filled_eV": -11.552}}, "mechanism": "associative: the centre takes a new group, and the bond breaks afterwards", "lowest_path_found": [{"point": "the reactants' complex", "molecules": "SiCH₃OF₃ + 4 H₂O", "free_energy_at_25_C_kJ_per_mol": {"ωB97M-V": 18.3, "PBE0-D3(BJ)": 13.9, "r²SCAN-D4": 12.1, "LC-ωPBE-D3(BJ)": 18.5, "CCSD(T)": 21.4, "ωB97M-V in C-PCM": 19.7}, "energy_without_thermal_terms_by_ωB97M-V_kJ_per_mol": -28.0, "centre": "Si3", "centre's_charge": 2.0, "centre's_neighbours": [{"atoms": "Si3–C2", "group": "CH₂(O), which leaves", "length_ang": 1.854, "bond_order": 0.82, "charge": -0.49}, {"atoms": "Si3–F4", "group": "F", "length_ang": 1.596, "bond_order": 0.66, "charge": -0.57, "hydrogen_bonds_accepted": 0, "angle_from_the_leaving_atom": 112}, {"atoms": "Si3–F5", "group": "F", "length_ang": 1.596, "bond_order": 0.66, "charge": -0.57, "hydrogen_bonds_accepted": 0, "angle_from_the_leaving_atom": 113}, {"atoms": "Si3–F6", "group": "F", "length_ang": 1.595, "bond_order": 0.66, "charge": -0.57, "hydrogen_bonds_accepted": 0, "angle_from_the_leaving_atom": 113}]}, {"point": "saddle 1", "what": "Between the two ends of its descents, Si3–O8 forms and H16 moves from O8 to O7.", "unstable_mode_per_cm": "144i", "that_mode_mostly_changes": ["Si3–O8"], "free_energy_at_25_C_kJ_per_mol": {"ωB97M-V": 47.5, "PBE0-D3(BJ)": 52.7, "r²SCAN-D4": 45.9, "LC-ωPBE-D3(BJ)": 51.3, "CCSD(T)": 53.3, "ωB97M-V in C-PCM": 51.8}, "energy_without_thermal_terms_by_ωB97M-V_kJ_per_mol": 2.3, "centre": "Si3", "centre's_charge": 1.95, "centre's_neighbours": [{"atoms": "Si3–C2", "group": "CH₂(O), which leaves", "length_ang": 1.874, "bond_order": 0.77, "charge": -0.47}, {"atoms": "Si3–F4", "group": "F", "length_ang": 1.615, "bond_order": 0.61, "charge": -0.57, "hydrogen_bonds_accepted": 1, "angle_from_the_leaving_atom": 100}, {"atoms": "Si3–F5", "group": "F", "length_ang": 1.608, "bond_order": 0.64, "charge": -0.57, "hydrogen_bonds_accepted": 0, "angle_from_the_leaving_atom": 103}, {"atoms": "Si3–F6", "group": "F", "length_ang": 1.609, "bond_order": 0.64, "charge": -0.58, "hydrogen_bonds_accepted": 0, "angle_from_the_leaving_atom": 103}, {"atoms": "Si3–O8", "group": "OH₂", "length_ang": 2.314, "bond_order": 0.23, "charge": -0.74, "hydrogen_bonds_accepted": 0, "angle_from_the_leaving_atom": 176}]}, {"point": "intermediate 1", "what": "an adduct", "molecules": "SiCH₄O₂F₃⁻ + H₃O⁺ + 2 H₂O", "free_energy_at_25_C_kJ_per_mol": {"ωB97M-V": 8.7, "PBE0-D3(BJ)": 5.7, "r²SCAN-D4": -2.7, "LC-ωPBE-D3(BJ)": 6.3, "CCSD(T)": 20.1, "ωB97M-V in C-PCM": 17.9}, "energy_without_thermal_terms_by_ωB97M-V_kJ_per_mol": -54.2, "centre": "Si3", "centre's_charge": 1.9, "centre's_neighbours": [{"atoms": "Si3–C2", "group": "CH₂(O), which leaves", "length_ang": 1.891, "bond_order": 0.74, "charge": -0.49}, {"atoms": "Si3–F4", "group": "F", "length_ang": 1.711, "bond_order": 0.5, "charge": -0.65, "hydrogen_bonds_accepted": 0, "angle_from_the_leaving_atom": 91}, {"atoms": "Si3–F5", "group": "F", "length_ang": 1.745, "bond_order": 0.45, "charge": -0.62, "hydrogen_bonds_accepted": 1, "angle_from_the_leaving_atom": 92}, {"atoms": "Si3–F6", "group": "F", "length_ang": 1.644, "bond_order": 0.6, "charge": -0.6, "hydrogen_bonds_accepted": 0, "angle_from_the_leaving_atom": 121}, {"atoms": "Si3–O9", "group": "OH", "length_ang": 1.69, "bond_order": 0.67, "charge": -0.86, "hydrogen_bonds_accepted": 1, "angle_from_the_leaving_atom": 121}]}, {"point": "saddle 2", "what": "Between the two ends of its descents, Si3–O1 forms, Si3–C2 breaks and H17 moves from O8 to C2.", "unstable_mode_per_cm": "1271i", "that_mode_mostly_changes": ["O8–H17", "C2–H17"], "free_energy_at_25_C_kJ_per_mol": {"ωB97M-V": 131.5, "PBE0-D3(BJ)": 125.9, "r²SCAN-D4": 108.9, "LC-ωPBE-D3(BJ)": 128.4, "CCSD(T)": 146.2, "ωB97M-V in C-PCM": 140.2}, "energy_without_thermal_terms_by_ωB97M-V_kJ_per_mol": 84.4, "centre": "Si3", "centre's_charge": 1.96, "centre's_neighbours": [{"atoms": "Si3–C2", "group": "CH₃(O), which leaves", "length_ang": 2.081, "bond_order": 0.41, "charge": -0.42}, {"atoms": "Si3–O1", "group": "OH(C)", "length_ang": 3.066, "bond_order": 0, "charge": -0.64, "hydrogen_bonds_accepted": 0, "angle_from_the_leaving_atom": 23}, {"atoms": "Si3–F4", "group": "F", "length_ang": 1.671, "bond_order": 0.53, "charge": -0.63, "hydrogen_bonds_accepted": 0, "angle_from_the_leaving_atom": 84}, {"atoms": "Si3–F5", "group": "F", "length_ang": 1.632, "bond_order": 0.6, "charge": -0.59, "hydrogen_bonds_accepted": 0, "angle_from_the_leaving_atom": 112}, {"atoms": "Si3–F6", "group": "F", "length_ang": 1.686, "bond_order": 0.52, "charge": -0.62, "hydrogen_bonds_accepted": 0, "angle_from_the_leaving_atom": 83}, {"atoms": "Si3–O10", "group": "OH", "length_ang": 1.638, "bond_order": 0.78, "charge": -0.92, "hydrogen_bonds_accepted": 0, "angle_from_the_leaving_atom": 132}], "other_changing_bonds": [{"atoms": "C2–H17", "length_ang": 1.354, "bond_order": 0.45}, {"atoms": "O8–H17", "length_ang": 1.315, "bond_order": 0.32}]}, {"point": "the products' complex", "molecules": "SiH₂O₂F₃⁻ + CH₄O + H₃O⁺ + H₂O", "free_energy_at_25_C_kJ_per_mol": {"ωB97M-V": -92.3, "PBE0-D3(BJ)": -89.8, "r²SCAN-D4": -106.1, "LC-ωPBE-D3(BJ)": -90.9, "CCSD(T)": -85.8, "ωB97M-V in C-PCM": -87.0}, "energy_without_thermal_terms_by_ωB97M-V_kJ_per_mol": -157.3, "centre": "Si3", "centre's_charge": 2.01, "centre's_neighbours": [{"atoms": "Si3–C2", "group": "CH₃(O), which leaves", "length_ang": 4.962, "bond_order": 0, "charge": -0.21}, {"atoms": "Si3–F4", "group": "F", "length_ang": 1.637, "bond_order": 0.6, "charge": -0.6, "hydrogen_bonds_accepted": 0}, {"atoms": "Si3–F5", "group": "F", "length_ang": 1.703, "bond_order": 0.51, "charge": -0.65, "hydrogen_bonds_accepted": 0}, {"atoms": "Si3–F6", "group": "F", "length_ang": 1.705, "bond_order": 0.48, "charge": -0.62, "hydrogen_bonds_accepted": 1}, {"atoms": "Si3–O9", "group": "OH", "length_ang": 1.674, "bond_order": 0.69, "charge": -0.89, "hydrogen_bonds_accepted": 1}, {"atoms": "Si3–O10", "group": "OH", "length_ang": 1.685, "bond_order": 0.66, "charge": -0.87, "hydrogen_bonds_accepted": 1}]}], "barrier": {"at_25_C_kJ_per_mol": {"ωB97M-V": 131.5, "PBE0-D3(BJ)": 125.9, "r²SCAN-D4": 111.7, "LC-ωPBE-D3(BJ)": 128.4, "CCSD(T)": 146.2, "ωB97M-V in C-PCM": 140.2}, "range_over_the_methods_kJ_per_mol": 34.5, "that_range_as_percent_of_ωB97M-V's_barrier": 26, "by_ωB97M-V_it_runs": "from the separate reactants to saddle 2", "its_parts_by_ωB97M-V_kJ_per_mol": {"energy_in_a_vacuum": 130.2, "the_continuum": -45.8, "zero_point_energy": -0.7, "thermal_enthalpy": -2.9, "minus_T_times_entropy": 50.8}, "the_same_rise_by_the_structures'_B3LYP-D4_kJ_per_mol": 138.6}, "rates": [{"celsius": 25, "barrier_by_ωB97M-V_kJ_per_mol": 131.5, "log10_of_the_rate_per_second_in_pure_water": {"ωB97M-V": -10.3, "PBE0-D3(BJ)": -9.3, "r²SCAN-D4": -6.8, "LC-ωPBE-D3(BJ)": -9.7, "CCSD(T)": -12.8, "ωB97M-V in C-PCM": -11.8}}, {"celsius": 80, "barrier_by_ωB97M-V_kJ_per_mol": 141.2, "log10_of_the_rate_per_second_in_pure_water": {"ωB97M-V": -8.0, "PBE0-D3(BJ)": -7.2, "r²SCAN-D4": -4.7, "LC-ωPBE-D3(BJ)": -7.6, "CCSD(T)": -10.2, "ωB97M-V in C-PCM": -9.3}}, {"celsius": 160, "barrier_by_ωB97M-V_kJ_per_mol": 155.2, "log10_of_the_rate_per_second_in_pure_water": {"ωB97M-V": -5.8, "PBE0-D3(BJ)": -5.1, "r²SCAN-D4": -3.0, "LC-ωPBE-D3(BJ)": -5.4, "CCSD(T)": -7.5, "ωB97M-V in C-PCM": -6.8}}], "another_path": {"mechanism": "associative: the centre takes a new group, and the bond breaks afterwards", "points": ["the reactants' complex", {"point": "saddle 3", "what": "Between the two ends of its descents, Si3–O9 forms.", "unstable_mode_per_cm": "45i", "that_mode_mostly_changes": ["Si3–O9"], "free_energy_at_25_C_kJ_per_mol": {"ωB97M-V": 20.7, "PBE0-D3(BJ)": 18.9, "r²SCAN-D4": 15.9, "LC-ωPBE-D3(BJ)": 22.7, "CCSD(T)": 24.6, "ωB97M-V in C-PCM": 18.5}, "energy_without_thermal_terms_by_ωB97M-V_kJ_per_mol": -24.5, "centre": "Si3", "centre's_charge": 1.98, "centre's_neighbours": [{"atoms": "Si3–C2", "group": "CH₂(O), which leaves", "length_ang": 1.862, "bond_order": 0.82, "charge": -0.49}, {"atoms": "Si3–F4", "group": "F", "length_ang": 1.594, "bond_order": 0.66, "charge": -0.57, "hydrogen_bonds_accepted": 0, "angle_from_the_leaving_atom": 115}, {"atoms": "Si3–F5", "group": "F", "length_ang": 1.596, "bond_order": 0.66, "charge": -0.57, "hydrogen_bonds_accepted": 0, "angle_from_the_leaving_atom": 117}, {"atoms": "Si3–F6", "group": "F", "length_ang": 1.605, "bond_order": 0.64, "charge": -0.58, "hydrogen_bonds_accepted": 0, "angle_from_the_leaving_atom": 108}, {"atoms": "Si3–O9", "group": "OH₂", "length_ang": 2.923, "bond_order": 0.06, "charge": -0.77, "hydrogen_bonds_accepted": 1, "angle_from_the_leaving_atom": 77}], "other_imaginary_modes_counted_as_real_per_cm": ["7i"]}, {"point": "intermediate 2", "what": "an adduct", "molecules": "SiCH₅O₂F₃ + 3 H₂O", "free_energy_at_25_C_kJ_per_mol": {"ωB97M-V": 11.1, "PBE0-D3(BJ)": 10.4, "r²SCAN-D4": 5.2, "LC-ωPBE-D3(BJ)": 10.1, "CCSD(T)": 17.7, "ωB97M-V in C-PCM": 13.4}, "energy_without_thermal_terms_by_ωB97M-V_kJ_per_mol": -44.6, "centre": "Si3", "centre's_charge": 1.92, "centre's_neighbours": [{"atoms": "Si3–C2", "group": "CH₂(O), which leaves", "length_ang": 1.888, "bond_order": 0.77, "charge": -0.49}, {"atoms": "Si3–F4", "group": "F", "length_ang": 1.683, "bond_order": 0.53, "charge": -0.64, "hydrogen_bonds_accepted": 0, "angle_from_the_leaving_atom": 92}, {"atoms": "Si3–F5", "group": "F", "length_ang": 1.634, "bond_order": 0.6, "charge": -0.6, "hydrogen_bonds_accepted": 0, "angle_from_the_leaving_atom": 122}, {"atoms": "Si3–F6", "group": "F", "length_ang": 1.634, "bond_order": 0.6, "charge": -0.6, "hydrogen_bonds_accepted": 0, "angle_from_the_leaving_atom": 119}, {"atoms": "Si3–O9", "group": "OH₂", "length_ang": 1.888, "bond_order": 0.41, "charge": -0.73, "hydrogen_bonds_accepted": 0, "angle_from_the_leaving_atom": 96}]}, {"point": "saddle 4", "what": "Between the two ends of its descents, Si3–C2 breaks, H16 moves from O7 to O10 and H21 moves from O10 to C2.", "unstable_mode_per_cm": "1296i", "that_mode_mostly_changes": ["O10–H21", "C2–H21"], "free_energy_at_25_C_kJ_per_mol": {"ωB97M-V": 133.5, "PBE0-D3(BJ)": 127.9, "r²SCAN-D4": 111.4, "LC-ωPBE-D3(BJ)": 130.4, "CCSD(T)": 148.6, "ωB97M-V in C-PCM": 144.6}, "energy_without_thermal_terms_by_ωB97M-V_kJ_per_mol": 87.0, "centre": "Si3", "centre's_charge": 1.96, "centre's_neighbours": [{"atoms": "Si3–C2", "group": "CH₃(O), which leaves", "length_ang": 2.078, "bond_order": 0.42, "charge": -0.43}, {"atoms": "Si3–F4", "group": "F", "length_ang": 1.673, "bond_order": 0.52, "charge": -0.63, "hydrogen_bonds_accepted": 0, "angle_from_the_leaving_atom": 84}, {"atoms": "Si3–F5", "group": "F", "length_ang": 1.634, "bond_order": 0.6, "charge": -0.6, "hydrogen_bonds_accepted": 0, "angle_from_the_leaving_atom": 114}, {"atoms": "Si3–F6", "group": "F", "length_ang": 1.688, "bond_order": 0.51, "charge": -0.62, "hydrogen_bonds_accepted": 0, "angle_from_the_leaving_atom": 83}, {"atoms": "Si3–O7", "group": "OH", "length_ang": 1.636, "bond_order": 0.78, "charge": -0.93, "hydrogen_bonds_accepted": 0, "angle_from_the_leaving_atom": 130}], "other_changing_bonds": [{"atoms": "C2–H21", "length_ang": 1.366, "bond_order": 0.44}, {"atoms": "O10–H21", "length_ang": 1.302, "bond_order": 0.34}]}, "the products' complex"], "barrier_at_25_C_kJ_per_mol": {"ωB97M-V": 133.5, "PBE0-D3(BJ)": 127.9, "r²SCAN-D4": 114.1, "LC-ωPBE-D3(BJ)": 130.4, "CCSD(T)": 148.6, "ωB97M-V in C-PCM": 144.6}}, "net_reaction": {"about": "That bond's reaction with the neutral reagent, between separate molecules in the continuum with no explicit water, each at 1 mol/L but for water, which is pure. Against eight measured equilibria, ωB97M-V's net reactions are 28 kJ/mol (109%) too favourable for the four in which HF replaces a borate's OH, and 6 (47%) off on average for the rest.", "smiles": "O + OC[Si](F)(F)F >> CO + O[Si](F)(F)F", "free_energy_at_25_C_kJ_per_mol": {"ωB97M-V": -110.1, "PBE0-D3(BJ)": -105.7, "r²SCAN-D4": -115.3, "LC-ωPBE-D3(BJ)": -106.0, "CCSD(T)": -114.0, "ωB97M-V in C-PCM": -116.5}, "energy_without_thermal_terms_by_ωB97M-V_kJ_per_mol": -100.0}, "other_saddles_or_held_points": {"about": "These are the structures' own B3LYP-D4 energies, with no thermal terms, above the reactants' complex. None is on the paths above.", "list": [{"between": ["intermediate 2", "an adduct"], "is_a_saddle": true, "energy_kJ_per_mol": 32.4, "changing_bonds_ang": ["Si–O 2.67"]}, {"between": ["the reactants' complex", "an adduct"], "is_a_saddle": true, "energy_kJ_per_mol": 34.7, "changing_bonds_ang": ["Si–O 2.68", "Si–O 2.08"]}, {"between": ["the products' complex", "an adduct"], "is_a_saddle": true, "energy_kJ_per_mol": 147.1, "changing_bonds_ang": ["C–Si 2.20", "C–H 1.42", "O–H 1.22"]}]}, "starts_in_the_search": 8345, "series": ["SiF₃ bound to an organic group, in which what changes is the group that leaves", "SiF₃–CH₂OH with each etchant"], "structures_ang": {"the separate cluster": ["O -0.193 0.431 1.613", "C -0.489 0.531 0.222", "Si 0.555 -0.676 -0.704", "F 2.118 -0.425 -0.519", "F 0.308 -2.189 -0.265", "F 0.264 -0.604 -2.269", "H -0.731 1.080 2.092", "H -1.551 0.310 0.005", "H -0.282 1.542 -0.176"], "the reactants' complex": ["O -1.215 1.214 0.449", "C -0.693 2.107 -0.533", "Si 0.465 1.283 -1.723", "F 1.104 2.327 -2.748", "F -0.247 0.165 -2.612", "F 1.691 0.550 -1.013", "O 0.647 0.679 2.277", "O 1.797 -1.620 1.410", "O 0.185 -2.562 -0.577", "O -2.187 -1.220 -0.329", "H -0.517 1.033 1.140", "H -1.535 2.521 -1.113", "H -0.182 2.969 -0.067", "H 1.342 1.354 2.288", "H 1.098 -0.156 1.986", "H 1.224 -1.982 0.685", "H 1.824 -2.316 2.084", "H -0.685 -2.091 -0.513", "H 0.521 -2.350 -1.461", "H -2.736 -1.579 0.384", "H -1.903 -0.327 -0.015"], "saddle 1": ["O -3.083 -0.432 -1.900", "C -1.765 0.139 -1.823", "Si -0.532 -0.941 -0.914", "F 0.802 -0.044 -1.063", "F -1.160 -1.048 0.563", "F -0.603 -2.322 -1.737", "O 2.039 -0.791 2.191", "O 1.095 -2.214 0.127", "O 0.436 1.411 2.356", "O 0.498 2.705 -0.081", "H -3.056 -1.218 -2.467", "H -1.865 1.094 -1.283", "H -1.384 0.390 -2.830", "H 2.942 -0.470 2.047", "H 1.478 0.026 2.251", "H 1.478 -1.720 0.906", "H 0.744 -3.041 0.493", "H 0.437 1.895 1.495", "H -0.484 1.135 2.485", "H 1.151 3.421 -0.127", "H 0.832 2.024 -0.688"], "intermediate 1": ["O -1.063 1.821 -0.065", "C -1.750 0.867 0.770", "Si -0.680 -0.446 1.609", "F -2.062 -1.392 1.960", "F 0.770 0.485 1.333", "F -0.345 -0.370 3.217", "O 2.885 0.422 -0.387", "O -0.462 0.650 -2.426", "O 0.021 -1.705 0.726", "O 1.148 -1.094 -1.532", "H -0.180 1.965 0.313", "H -2.330 1.401 1.547", "H -2.490 0.361 0.130", "H 2.283 0.523 0.381", "H 3.678 -0.017 -0.041", "H -1.276 0.273 -2.797", "H -0.738 1.128 -1.597", "H -0.527 -2.504 0.679", "H 0.702 -1.418 -0.676", "H 0.480 -0.414 -1.951", "H 1.936 -0.536 -1.193"], "saddle 2": ["O 1.714 -0.213 -2.046", "C 1.590 -1.195 -1.039", "Si -0.246 -1.634 -0.164", "F 0.659 -2.654 0.800", "F -0.998 -2.884 -0.897", "F -0.833 -0.548 -1.313", "O -2.502 1.324 0.662", "O 1.641 0.542 0.909", "O -0.008 2.461 0.294", "O -1.037 -0.969 1.108", "H 0.819 0.059 -2.307", "H 1.335 -2.185 -1.482", "H 2.586 -1.409 -0.619", "H -3.048 1.636 1.402", "H 0.077 3.264 0.830", "H 1.006 1.310 0.716", "H 1.410 -0.451 0.079", "H 1.462 0.257 1.821", "H -0.930 2.141 0.440", "H -3.088 1.341 -0.112", "H -1.611 -0.192 0.917"], "the products' complex": ["O 2.027 -0.401 0.833", "C 3.160 -0.858 0.082", "Si -1.727 -0.967 -0.770", "F -1.912 -2.510 -1.284", "F -3.049 -0.500 -1.737", "F -0.399 -1.471 0.173", "O 0.736 1.595 -0.036", "O -1.096 1.722 1.753", "O -2.482 -0.439 0.628", "O -0.695 0.069 -1.609", "H 1.260 -0.987 0.666", "H 3.468 -1.858 0.423", "H 3.979 -0.148 0.258", "H 0.219 1.089 -0.746", "H 1.374 0.872 0.345", "H -3.381 -0.106 0.482", "H 0.039 1.761 0.705", "H -1.667 2.505 1.714", "H -1.657 0.970 1.448", "H 2.932 -0.891 -0.996", "H -1.126 0.552 -2.332"], "saddle 3": ["O -0.741 -0.960 1.494", "C -0.117 0.024 2.312", "Si 1.115 1.136 1.467", "F 0.802 1.454 -0.063", "F 2.653 0.728 1.588", "F 1.066 2.564 2.197", "O -1.355 0.404 -2.647", "O 0.983 -1.005 -2.608", "O 1.392 -1.397 0.035", "O -2.589 0.099 -0.225", "H -0.039 -1.356 0.917", "H -0.904 0.683 2.714", "H 0.383 -0.433 3.187", "H -1.201 1.351 -2.780", "H -1.798 0.337 -1.763", "H 1.670 -0.436 -2.988", "H 0.152 -0.464 -2.644", "H 1.291 -1.290 -0.948", "H 2.038 -2.104 0.173", "H -2.864 0.943 0.163", "H -1.938 -0.279 0.418"], "intermediate 2": ["O -1.397 -0.637 0.348", "C -1.134 0.453 1.235", "Si 0.586 1.226 1.336", "F 0.060 2.367 2.457", "F 1.065 2.407 0.314", "F 1.660 0.612 2.404", "O -1.670 -0.046 -2.278", "O 0.976 0.427 -2.430", "O 1.406 0.069 0.089", "O 0.739 -2.445 0.691", "H -0.774 -1.372 0.517", "H -1.821 1.266 0.948", "H -1.415 0.181 2.270", "H -2.258 0.722 -2.347", "H -1.625 -0.255 -1.309", "H 1.173 1.335 -2.706", "H 1.243 0.227 -0.907", "H 1.312 -0.905 0.268", "H -0.013 0.335 -2.491", "H 1.017 -2.810 1.547", "H 0.871 -3.159 0.046"], "saddle 4": ["O 1.282 2.068 0.361", "C 1.178 1.476 -0.918", "Si 1.190 -0.587 -1.167", "F 0.960 -0.214 -2.782", "F 2.675 -1.199 -1.465", "F 1.487 -0.589 0.495", "O -0.042 -1.663 -1.129", "O -1.658 0.248 1.864", "O -1.083 -2.423 1.255", "O -1.380 1.039 -0.660", "H 1.491 1.365 0.997", "H 0.784 2.221 -1.628", "H 2.189 1.294 -1.350", "H -2.510 0.439 2.289", "H -0.343 -1.985 -0.241", "H -1.843 0.390 -1.217", "H -0.993 0.687 2.420", "H -0.452 -2.794 1.890", "H -1.294 -1.526 1.599", "H -1.537 0.757 0.291", "H -0.102 0.998 -0.905"]}, "run_times": ["search by a learned potential (OrbMol-v2) plus a model of solvation, 2 runs (12 to 21 atoms): 287 to 953 s each on 16 vCPUs (AMD EPYC, Intel Xeon).", "convergence of saddles, with the descents to their ends, by B3LYP-D4 in C-PCM water, in PySCF, 6 runs (21 atoms): 342 to 558 s each on 8 vCPUs (AMD EPYC, Intel Xeon).", "relaxation of the lowest candidates by B3LYP-D4 in C-PCM water, in PySCF, 5 runs (21 atoms): 111 to 406 s each on 8 vCPUs (AMD EPYC, Intel Xeon).", "vibrations by B3LYP-D4 in C-PCM water, in PySCF, 8 runs (21 atoms): 285 to 478 s each on 16 vCPUs (AMD EPYC, Intel Xeon).", "def2-TZVPD single points in PySCF, in four functionals in SMD water, and in ωB97M-V also in C-PCM and a vacuum, 15 runs (3 to 21 atoms): 18 to 842 s each on 4 vCPUs (AMD EPYC, Intel Xeon).", "search by a learned potential (OrbMol-v2) plus a model of solvation, 4 runs (3 to 9 atoms): 10 to 93 s each on 4 vCPUs (AMD EPYC).", "relaxation of the lowest candidates by B3LYP-D4 in C-PCM water, in PySCF, 5 runs (3 to 12 atoms): 15 to 133 s each on 4 vCPUs (AMD EPYC).", "vibrations by B3LYP-D4 in C-PCM water, in PySCF, 5 runs (3 to 12 atoms): 7 to 235 s each on 4 vCPUs (AMD EPYC, Intel Xeon)."]}